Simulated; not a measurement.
{"material": "amorphous P₀.₉Hf₀.₁O₂.₄₅ on GaN", "family": "amorphous insulators on GaN and silicon carbide", "design": {"channel": "GaN", "host": "P", "guest": "Hf", "share": 0.1, "nitrogen": 0}, "what": "one cell of amorphous P₀.₉Hf₀.₁O₂.₄₅", "formula": "Hf3O76P28", "method": "Quenched from the melt with the learned potential PET-MAD, which also gave the vibrations, and relaxed with its cell in r²SCAN (our DFT code). The gap with vibrations is from one snapshot, so its difference from the gap at rest is noisy. A gap is at Γ. It passes over one filled level for every 20 anions, and up to as many empty ones that are spread over fewer than ten atoms. The optical permittivity is from r²SCAN in VASP.", "check_against_measurements": {"summary": "Barriers for holes were compared with 18 photoemission values from three groups, mostly of simple oxides on GaN. A change of insulator within one group's values was 0.63 eV off, against 1.03 eV for predicting no change, but among the metal oxides alone it was hardly better than predicting no change. Barriers for electrons failed the same check (1.6 eV off, no better than no change), and oxynitrides, the interface's own dipole and the other properties are unchecked.", "properties": {"barrier for holes": {"bar": "missed, with an error in a change of 0.63 eV, where 0.5 was allowed and predicting no change gives 1.03", "least_change_taken_as_resolved": "0.65 eV"}}, "failed": {"barrier for electrons": "an error in a change of 1.63 eV, against a bar of 0.50 and 1.60 for predicting no change"}}, "known_limit": "Against 12 measured cases on GaN and SiC, ten of this method's conduction edges were within about 0.8 eV, as often high as low. MgO's was about 3 eV too low, and that of an oxide of Al and Ti 1.5 eV too high. So a change in the barrier for electrons between insulators was no better than predicting none.", "caveats": ["By our own rule, a cell is partly crystallised if its cations' strongest Bragg peak is over half a perfect crystal's. Glassy ones have 0.15 to 0.4 of it, and some lie between.", "The hybrid's gaps of these glasses can miss those of real films by about 2 eV either way. Silica's is 9.9 eV against a measured 8.9 (Afanas'ev and Stesmans, 2000), and MgO's barriers on GaN are 2.3 eV for holes and 0.1 for electrons, against a measured 1.2 and 2.8 (Supardan and colleagues, 2019)."], "quench_ps": 14.4, "partly_crystallised": false, "density_g_cm3": 2.074, "optical_permittivity_zz": 1.864, "gap_ev": {"r2scan": 5.133, "hse06": 6.259, "dielectric_dependent_pbe0": 10.095, "dielectric_dependent_pbe0_with_vibrations": 9.315}, "cations": {"Hf": {"anions_around": 6.667, "median_bond_angstrom": 2.123}, "P": {"anions_around": 4.0, "median_bond_angstrom": 1.568}}, "largest_force_left_ev_angstrom": 0.241, "structure_from_learned_potential": {"lattice_angstrom": [[12.826, 0.0, 0.0], [0.0, 12.826, 0.0], [0.0, 0.0, 12.826]], "sites_fractional": [["O", 0.8848, 0.4856, 0.9445], ["O", 0.7229, 0.0193, 0.5679], ["O", 0.0551, 0.7433, 0.2407], ["O", 0.6762, 0.2837, 0.784], ["O", 0.838, 0.0188, 0.9945], ["O", 0.8952, 0.7739, 0.4836], ["P", 0.9179, 0.5047, 0.6403], ["P", 0.8979, 0.3736, 0.9512], ["P", 0.3278, 0.7886, 0.1308], ["P", 0.1086, 0.5147, 0.108], ["P", 0.0795, 0.3515, 0.6936], ["P", 0.4068, 0.3585, 0.6453], ["P", 0.7405, 0.0737, 0.9909], ["O", 0.7172, 0.9132, 0.4051], ["O", 0.7592, 0.3447, 0.2519], ["O", 0.606, 0.1797, 0.6256], ["P", 0.8745, 0.7746, 0.6007], ["O", 0.6351, 0.0181, 0.9452], ["O", 0.8502, 0.3184, 0.8502], ["P", 0.9737, 0.5187, 0.2768], ["O", 0.2783, 0.9777, 0.6975], ["O", 0.2394, 0.5323, 0.5422], ["O", 0.2671, 0.0236, 0.3785], ["Hf", 0.8092, 0.6361, 0.4534], ["O", 0.246, 0.7946, 0.6199], ["O", 0.9773, 0.7629, 0.6627], ["O", 0.4406, 0.3145, 0.5291], ["O", 0.9176, 0.214, 0.2623], ["O", 0.3272, 0.7142, 0.0469], ["O", 0.323, 0.6331, 0.6907], ["O", 0.4154, 0.6329, 0.514], ["P", 0.1876, 0.4901, 0.269], ["O", 0.8928, 0.5889, 0.3237], ["P", 0.7079, 0.9214, 0.6404], ["O", 0.6738, 0.0977, 0.0967], ["O", 0.8267, 0.8793, 0.6407], ["O", 0.9581, 0.1488, 0.5668], ["O", 0.0673, 0.041, 0.396], ["P", 0.2487, 0.7228, 0.7218], ["O", 0.0035, 0.7176, 0.857], ["O", 0.5476, 0.9415, 0.1043], ["O", 0.1342, 0.6656, 0.7075], ["O", 0.7165, 0.5221, 0.5067], ["P", 0.1243, 0.8341, 0.2372], ["O", 0.7987, 0.0866, 0.404], ["O", 0.1122, 0.512, 0.9963], ["O", 0.1397, 0.3465, 0.5848], ["O", 0.8658, 0.2948, 0.4202], ["P", 0.0239, 0.6849, 0.7519], ["O", 0.3171, 0.303, 0.686], ["O", 0.9434, 0.3019, 0.0262], ["Hf", 0.9494, 0.1546, 0.4064], ["O", 0.7389, 0.186, 0.936], ["O", 0.7978, 0.6858, 0.615], ["P", 0.776, 0.2223, 0.8233], ["O", 0.2617, 0.7718, 0.8219], ["O", 0.9453, 0.4041, 0.2798], ["O", 0.2766, 0.4595, 0.3294], ["O", 0.2482, 0.7869, 0.2195], ["O", 0.0825, 0.2529, 0.4234], ["O", 0.5113, 0.3359, 0.7101], ["P", 0.0417, 0.1307, 0.6495], ["O", 0.3463, 0.9151, 0.1014], ["O", 0.4422, 0.8005, 0.196], ["O", 0.1715, 0.9458, 0.5307], ["O", 0.1163, 0.9292, 0.1753], ["O", 0.0836, 0.524, 0.3337], ["P", 0.5678, 0.0507, 0.0458], ["P", 0.856, 0.3117, 0.3009], ["P", 0.6913, 0.4863, 0.6182], ["P", 0.4466, 0.9204, 0.1717], ["O", 0.4099, 0.4762, 0.6325], ["O", 0.5276, 0.8624, 0.4119], ["P", 0.7053, 0.0313, 0.4456], ["O", 0.6795, 0.7258, 0.4138], ["O", 0.9669, 0.5754, 0.7246], ["P", 0.3869, 0.2166, 0.4793], ["O", 0.4256, 0.1832, 0.3745], ["P", 0.1646, 0.9739, 0.4114], ["O", 0.2693, 0.2595, 0.466], ["O", 0.0453, 0.0372, 0.7112], ["O", 0.3649, 0.9151, 0.5264], ["P", 0.6146, 0.2805, 0.6748], ["O", 0.9265, 0.5468, 0.5319], ["O", 0.1224, 0.4135, 0.7767], ["P", 0.2722, 0.916, 0.6035], ["O", 0.9698, 0.396, 0.6495], ["O", 0.1472, 0.8653, 0.3611], ["O", 0.9966, 0.5464, 0.159], ["O", 0.3905, 0.1194, 0.5458], ["O", 0.1512, 0.1536, 0.5821], ["O", 0.6445, 0.8406, 0.5694], ["O", 0.674, 0.3627, 0.6042], ["P", 0.6331, 0.8295, 0.445], ["O", 0.4453, 0.993, 0.2613], ["O", 0.1904, 0.5797, 0.1797], ["O", 0.6643, 0.9378, 0.7421], ["P", 0.3406, 0.5737, 0.5767], ["P", 0.1589, 0.2514, 0.5108], ["Hf", 0.4285, 0.0141, 0.4229], ["O", 0.475, 0.1136, 0.0381], ["O", 0.1375, 0.4131, 0.1804], ["O", 0.6159, 0.5387, 0.683], ["O", 0.8208, 0.1451, 0.7549], ["O", 0.8055, 0.4813, 0.6768], ["O", 0.5957, 0.0643, 0.4255], ["O", 0.0466, 0.2367, 0.7202]]}, "structure_after_r2scan": {"lattice_angstrom": [[12.163, 0.178, 1.352], [0.178, 13.402, -0.233], [1.352, -0.233, 13.022]], "sites_fractional": [["O", 0.7033, 0.5003, 0.089], ["O", 0.6893, 0.9992, 0.6218], ["O", 0.0427, 0.7151, 0.3619], ["O", 0.6654, 0.3491, 0.7618], ["O", 0.7376, 0.0536, 0.8408], ["O", 0.9419, 0.7982, 0.5363], ["P", 0.9371, 0.5181, 0.645], ["P", 0.7457, 0.4071, 0.0348], ["P", 0.282, 0.8173, 0.1474], ["P", 0.9847, 0.4705, 0.043], ["P", 0.111, 0.3783, 0.6688], ["P", 0.4388, 0.3541, 0.5881], ["P", 0.6545, 0.1121, 0.9144], ["O", 0.7741, 0.914, 0.4499], ["O", 0.804, 0.3329, 0.3231], ["O", 0.6798, 0.2084, 0.6208], ["P", 0.8734, 0.7781, 0.6431], ["O", 0.522, 0.0858, 0.9318], ["O", 0.7151, 0.4013, 0.92], ["P", 0.9932, 0.4723, 0.2549], ["O", 0.2889, 0.9336, 0.7397], ["O", 0.2897, 0.5085, 0.4697], ["O", 0.3031, 0.9837, 0.4082], ["Hf", 0.8981, 0.6577, 0.4578], ["O", 0.2913, 0.7746, 0.6202], ["O", 0.9458, 0.7682, 0.7278], ["O", 0.5012, 0.2804, 0.4877], ["O", 0.9575, 0.1888, 0.3119], ["O", 0.2446, 0.8001, 0.0518], ["O", 0.3218, 0.5944, 0.6355], ["O", 0.4593, 0.6272, 0.4656], ["P", 0.1572, 0.5097, 0.072], ["O", 0.9392, 0.5547, 0.3266], ["P", 0.6658, 0.8953, 0.6761], ["O", 0.6415, 0.0984, 0.0401], ["O", 0.789, 0.8658, 0.6921], ["O", 0.9866, 0.1758, 0.6081], ["O", 0.0918, 0.0191, 0.464], ["P", 0.261, 0.6859, 0.6979], ["O", 0.0121, 0.6916, 0.8797], ["O", 0.5025, 0.9574, 0.0733], ["O", 0.1288, 0.6752, 0.6861], ["O", 0.7809, 0.5457, 0.4931], ["P", 0.1059, 0.8084, 0.3297], ["O", 0.8292, 0.0819, 0.4835], ["O", 0.909, 0.4516, 0.9724], ["O", 0.1611, 0.3459, 0.548], ["O", 0.9148, 0.2898, 0.4675], ["P", 0.0168, 0.6808, 0.7692], ["O", 0.33, 0.3165, 0.635], ["O", 0.7724, 0.3078, 0.0656], ["Hf", 0.9838, 0.1435, 0.4541], ["O", 0.6495, 0.2288, 0.9023], ["O", 0.8116, 0.6858, 0.6259], ["P", 0.7343, 0.3076, 0.8416], ["O", 0.2703, 0.7004, 0.8052], ["O", 0.0099, 0.3713, 0.2996], ["O", 0.2716, 0.5343, 0.0358], ["O", 0.2207, 0.7657, 0.2479], ["O", 0.1368, 0.2152, 0.4154], ["O", 0.52, 0.3404, 0.6663], ["P", 0.073, 0.1671, 0.676], ["O", 0.3038, 0.9345, 0.1849], ["O", 0.4178, 0.7974, 0.1464], ["O", 0.1974, 0.93, 0.5816], ["O", 0.054, 0.8914, 0.2864], ["O", 0.1164, 0.5007, 0.1965], ["P", 0.51, 0.0763, 0.0556], ["P", 0.9039, 0.2927, 0.3524], ["P", 0.7165, 0.5089, 0.5954], ["P", 0.4337, 0.9112, 0.1752], ["O", 0.4564, 0.459, 0.5486], ["O", 0.5946, 0.8545, 0.4083], ["P", 0.7281, 0.0207, 0.5011], ["O", 0.7623, 0.7348, 0.419], ["O", 0.9542, 0.5823, 0.7415], ["P", 0.4388, 0.1884, 0.453], ["O", 0.4919, 0.1341, 0.3521], ["P", 0.1905, 0.95, 0.466], ["O", 0.3257, 0.2441, 0.4371], ["O", 0.0729, 0.0903, 0.7501], ["O", 0.4076, 0.9109, 0.551], ["P", 0.6485, 0.312, 0.6496], ["O", 0.9855, 0.5646, 0.5432], ["O", 0.1593, 0.4562, 0.7218], ["P", 0.3013, 0.8928, 0.6345], ["O", 0.989, 0.4128, 0.6529], ["O", 0.1656, 0.8425, 0.4235], ["O", 0.9271, 0.4582, 0.162], ["O", 0.4135, 0.1094, 0.5331], ["O", 0.1917, 0.1659, 0.5844], ["O", 0.6459, 0.8221, 0.5825], ["O", 0.7075, 0.3899, 0.5716], ["P", 0.6888, 0.825, 0.4581], ["O", 0.4854, 0.9335, 0.2651], ["O", 0.0503, 0.5726, 0.0454], ["O", 0.5795, 0.8963, 0.7695], ["P", 0.3781, 0.5553, 0.5127], ["P", 0.2024, 0.2414, 0.4954], ["Hf", 0.4759, 0.9848, 0.4255], ["O", 0.4262, 0.1327, 0.1311], ["O", 0.1021, 0.4093, 0.029], ["O", 0.6148, 0.5544, 0.6579], ["O", 0.8475, 0.271, 0.8002], ["O", 0.8122, 0.4965, 0.6678], ["O", 0.6281, 0.0478, 0.4587], ["O", 0.0861, 0.2781, 0.7251]]}, "run_times": ["r²SCAN and HSE06 on the channel's crystal in our DFT code (4 atoms): 11 s on 16 vCPUs (Intel Xeon).", "melt, quench and vibrations of the glass with PET-MAD, 6 runs (107 atoms): 2,508 to 2,619 s each on 4 vCPUs (AMD EPYC).", "r²SCAN relaxation of the glass in our DFT code, 6 runs (107 atoms): 429 to 899 s each on 16 vCPUs (AMD EPYC, Intel Xeon).", "levels of the glass in our DFT code, once with HSE06 and twice with dielectric-dependent PBE0, 6 runs (107 atoms): 278 to 500 s each on 16 vCPUs (AMD EPYC, Intel Xeon).", "melt and quench of the insulator on the channel with PET-MAD, 10 runs (291 atoms): 682 to 1,903 s each on 16 vCPUs (AMD EPYC, Intel Xeon).", "r²SCAN relaxation of the stack in our DFT code, 10 runs (381 atoms): 729 to 1,370 s each on 16 vCPUs (AMD EPYC, Intel Xeon)."]}